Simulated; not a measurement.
{"formula": "Cs6CdF8", "space_group": "R-3", "property": "orbital make-up of the electronic states", "method": {"name": "r²SCAN, with Löwdin's projections of the states", "program": "our DFT code", "known_error": "In our tests on 61 crystals, our DFT code and VASP agreed within 0.05 eV on a centre and 1 point on a share nine times in ten, but another choice of orbitals often changes a share by 10 to 60% of itself, and typically moves a centre by 0.1 eV, or by 0.3 for an early metal's d and 0.7 for a metal's p."}, "notes": ["Our DFT code projects the states on free atoms' orbitals, made orthogonal by Löwdin's method, and our own script averages over energy, so counts and shares are approximate.", "A shell's centre is the mean energy of the middle 80% of its filled states, over all its element's atoms, and its marks are the means around their 10% and 90% points. Its count includes its share of the bonds, so a formally empty shell has one too.", "What a shell has below the lowest energy that is counted, as in the 2s bands of N, O and F, is left out, so its count can be short.", "In our tests against measurement (in arXiv:1505.05245 and arXiv:2007.11150), r²SCAN put the d states of Zn and Cd 1.6 to 3.2 eV too high.", "Energies are from the valence-band top, and states are counted down to −12 eV, or −17 for Cs 5p and Cd 4d. A shell may have gaps between its marks, so its centre is a mean and needn't be a level. Weight in a distant band can pull a mark far out, and the centre too.", "The shares of the highest filled and the lowest empty state are means over any states that are degenerate with them. Those within 0.3 eV can differ, since a flatter band nearby can outweigh that state.", "The empty d shell of Cs isn't projected on, so the other atoms' shares take in part of that weight.", "These states are calculated without spin–orbit coupling, which would split Cs 5p.", "The remaining notes are on the crystal's structure and ground state.", "The gap of a halide in r²SCAN is typically 25 to 35% too narrow, by our tests."], "caution": "Some of these results are doubtful; see the notes after them.", "structure": {"cell": {"a": 8.474, "c": 17.424}, "sites": [["Cs", "18f", 0.0226, 0.4053, 0.913], ["Cd", "3a", 0, 0, 0], ["F", "6c", 0, 0, 0.343], ["F", "18f", 0.0106, 0.2259, 0.0735]], "relaxed_in": "r²SCAN", "starting_structure": "a calculated one from the Alexandria database"}, "values": {"filled_shells": {"Cs 5p": {"electrons_per_atom": 5.9, "centre_eV": -5.44, "lower_mark_eV": -6.2, "upper_mark_eV": -4.4}, "Cd 4d": {"electrons_per_atom": 10.0, "centre_eV": -4.77, "lower_mark_eV": -5.2, "upper_mark_eV": -3.0}, "F 2p": {"electrons_per_atom": 5.8, "centre_eV": -0.73, "lower_mark_eV": -2.3, "upper_mark_eV": -0.1}}, "shares_within_0.3_eV_of_the_valence_band_top_percent": {"F 2p": 92, "Cd 4d": 4, "the rest": 5}, "shares_within_0.3_eV_of_the_conduction_band_bottom_percent": {"F 2p": 6, "the rest": 94}, "shares_of_the_highest_filled_state_percent": {"F 2p": 94, "the rest": 6}, "shares_of_the_lowest_empty_state_percent": {"F 2p": 5, "the rest": 95}}, "ground_state": {"method": "r²SCAN", "program": "our DFT code", "energy_above_hull_meV_per_atom": 49, "magnetic_order": "none"}, "notes_on_the_results": {"notes": ["The highest energy at which Cs 5p holds most of the states is −4.69 eV, with no empty range between that and the next filled states.", "The rest of the states lies in shells that aren't named, such as most elements' outer s, or in no orbital, as between the atoms. At the conduction-band bottom it is so large that the named shells are a poor description. Most metals' empty p shells aren't projected on, so their neighbours' counts and shares take in part of that weight."]}, "run_times": {"this_property": ["Our DFT code, r²SCAN single point with density of states (15 atoms, 4×4×4 k-mesh, 8×8×8 k-mesh for the density of states): 25 s on 16 vCPUs (Intel Xeon)."]}}